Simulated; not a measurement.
{"formula": "InTaO4", "space_group": "Pbcn", "property": "refractive index and optical absorption", "method": {"name": "r²SCAN by independent particles, moved to HSE06's gap, without excitons, local fields, phonons or spin–orbit coupling", "program": "dft", "known_error": "In our tests on 54 crystals with direct gaps over 1.2 eV, it missed the refractive index measured below the gap by 3% on average, while Abbe numbers were about a quarter too high, and absorption near the edge was often only half the measured."}, "notes": ["The onsets share the error of HSE06's gap. In our tests on 35 oxides of early transition metals to which it gave over 4 eV, HSE06's gap was always wider than the measured one, mostly an edge of absorption, by 1.0 eV on average.", "The remaining notes are on the crystal's structure and ground state.", "In a wide-gap oxide of Ti, V, Nb, Ta, Mo or W, the gap in r²SCAN is typically 0 to 15% below the measured edge of absorption, by our tests."], "caution": "The crystal's structure or ground state is in some doubt; see the notes after the results.", "structure": {"cell": {"a": 4.559, "b": 12.374, "c": 5.072}, "sites": [["In", "4c", 0, 0.0704, 0.25], ["Ta", "4c", 0, 0.3246, 0.25], ["O", "8d", 0.2377, 0.1995, 0.0624], ["O", "8d", 0.2438, 0.4335, 0.097]], "relaxed_in": "r²SCAN", "starting_structure": "a guess, made by putting other elements into another crystal's structure, and relaxing or resizing it with learned potentials"}, "values": {"refractive_index_at_long_wavelengths": 2.12, "electronic_permittivity": 4.48, "refractive_index_at_589_nm": 2.17, "refractive_index_at_589_nm_by_polarisation": {"along a": 2.18, "along b": 2.17, "along c": 2.16}, "birefringence_at_long_wavelengths": 0.012, "birefringence_at_589_nm": 0.02, "abbe_number": 30, "onset_of_direct_absorption_at_1_per_μm_eV": 5.08, "onset_above_band_gap_eV": 0.31, "onset_of_direct_absorption_at_10_per_μm_eV": 5.27, "direct_absorption_at_589_nm_per_μm": 0, "efficiency_of_an_ideal_solar_cell_0.5_μm_thick_by_direct_absorption_percent": 0.0}, "ground_state": {"method": "r²SCAN", "program": "dft", "energy_above_hull_meV_per_atom": 100, "magnetic_order": "none"}, "notes_on_the_results": {"notes": ["Every transition is moved up by 1.07 eV, which makes the least direct gap 4.78 eV, as in HSE06. That is also its band gap, to within 0.02 eV.", "The transition across r²SCAN's least direct gap, at Γ, is weak: its Kane energy 2|p|²/m is 0.15 eV, as a mean over polarisations (0.00 along a, 0.00 along b and 0.46 along c). That is summed over the 2 transitions within about 0.03 eV of the lowest. The first transition at that point whose mean Kane energy is 1 eV or more lies 0.63 eV higher.", "Some polarisation reaches 1 per μm at 4.97 eV, and at 5.15 eV all of them do, a spread of 0.18 eV. By axis, it is first reached at 5.09 eV along a, 5.15 eV along b and 4.97 eV along c.", "Up to 12 eV, the mean ε₂, smoothed by 0.1 eV, has a peak of 8.0 at 6.9 eV.", "The remaining notes are on the crystal's structure and ground state.", "The crystal lies 100 meV per atom above another structure of this formula, a measured one (COD 4329321) in space group P2/c."]}, "run_times": {"this_property": ["HSE06 single point with band energies (24 atoms, 18 k-points, bands at 8 k-points): 19 s on 16 vCPUs (AMD EPYC).", "r²SCAN single point with independent-particle optics (24 atoms, 60 k-points, 30-point k-mesh for the optics, 185 bands, k·p interpolation between the k-points): 2.0 min on 4 vCPUs (AMD EPYC).", "r²SCAN single point with independent-particle optics (24 atoms, 60 k-points, 1 k-point for the optics, 60 empty bands): 23 s on 4 vCPUs (AMD EPYC).", "Together these used 15 vCPU-minutes."]}}